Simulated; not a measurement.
{"formula": "Hf7TiO16", "space_group": "P1", "property": "surface energy and band edges", "of": {"face": "(1 0 -1)", "terminations": ["half a plane of O, with O at 0.32 Å and O at 0.46 Å beneath it as cut", "half a plane of O, with 2 O at 0.83 Å beneath it as cut"]}, "method": {"name": "r²SCAN on a slab", "program": "dft"}, "notes": ["The cut leaves half of one plane on each side, and a face that ends in a whole plane can have very different values.", "The cut breaks 14.5 Hf–O (2.01 to 2.31 Å) and 2.2 Ti–O (2.24 Å) bonds per nm², for the two new faces together.", "The slab's two sides differ, so its energy and stress are their means, and any pair of numbers is in the order of the terminations.", "The slab is bare and stoichiometric. A learned potential (PET-OMat) chose its cut.", "The values leave out spin–orbit coupling.", "The remaining notes are on the crystal's structure and ground state.", "In a wide-gap oxide of Ti, V, Nb, Ta, Mo or W, the gap in r²SCAN is typically 0 to 15% below the measured edge of absorption, by our tests."], "caution": "Some of these results are doubtful; see the notes after them.", "values": {"mean_surface_energy_J_per_m2": null, "ionisation_energy_eV": null, "electron_affinity_eV": null}, "structure": {"cell": {"a": 7.06, "b": 7.124, "c": 7.235, "alpha": 118.87, "beta": 119.17, "gamma": 90.49}, "sites": [["Hf", "1a", 0, 0, 0], ["Hf", "1a", 0.0075, 0.5163, 0.0634], ["Hf", "1a", 0.0269, 0.5351, 0.5632], ["Hf", "1a", 0.4781, 0.4805, 0.4979], ["Hf", "1a", 0.4913, 0.5043, 0.9958], ["Hf", "1a", 0.5164, 0.0303, 0.5565], ["Hf", "1a", 0.9709, 0.9864, 0.4948], ["Ti", "1a", 0.5167, 0.0335, 0.071], ["O", "1a", 0.0901, 0.3517, 0.2545], ["O", "1a", 0.1578, 0.5201, 0.8902], ["O", "1a", 0.1704, 0.915, 0.8098], ["O", "1a", 0.2937, 0.1664, 0.6597], ["O", "1a", 0.3516, 0.706, 0.3921], ["O", "1a", 0.3646, 0.1249, 0.3001], ["O", "1a", 0.3793, 0.6273, 0.7487], ["O", "1a", 0.4819, 0.3355, 0.1593], ["O", "1a", 0.5891, 0.8594, 0.2433], ["O", "1a", 0.6491, 0.0246, 0.9026], ["O", "1a", 0.6568, 0.4096, 0.7998], ["O", "1a", 0.8001, 0.6686, 0.6678], ["O", "1a", 0.8363, 0.2129, 0.3938], ["O", "1a", 0.8638, 0.6293, 0.3029], ["O", "1a", 0.8755, 0.1294, 0.7555], ["O", "1a", 0.9851, 0.8443, 0.1669]], "relaxed_in": "r²SCAN", "starting_structure": "an ordered model of a disordered alloy, made by putting other elements into a structure from the Materials Project or the Crystallography Open Database and relaxing it with the learned potential PET-OMat", "slab": {"atoms": 144, "thickness_A": 17.6, "surface_cell": {"a": 7.24, "b": 12.42, "gamma": 91.1}}}, "ground_state": {"method": "r²SCAN", "program": "dft", "energy_above_hull_meV_per_atom": 38, "magnetic_order": "none"}, "notes_on_the_results": {"notes": ["As cut, the slab has an electric field inside, from a polar cut or from charge that passes between its sides, and it wasn't relaxed. Another termination of this face needn't have one. Such a field tilts a slab's levels, and makes its energy depend on its thickness. So its figures are unreliable, and none is given as a value."], "on_the_method": {"known_error": "None applies, since it gives no value."}}, "run_times": {"this_property": ["The learned potential PET-OMat, first guess at the structure, which DFT may not use (24 atoms): 14 s on 4 vCPUs (AMD EPYC).", "The learned potential PET-OMat, screening and relaxations of candidate slabs, 5 runs (at most 128 atoms): from 2.8 min to 6.6 min (both of those: 1 face) on 16 vCPUs, summing to 25 min.", "r²SCAN single point, 33 runs: from 23 s (96 atoms, 2 k-points, cell with vacuum) to 21 min (144 atoms, 40 k-points, cell with vacuum) on 16 vCPUs, summing to 2.6 h.", "r²SCAN single point, 7 runs: from 28 s (24 atoms, 45 k-points) to 4.4 min (96 atoms, 6 k-points, cell with vacuum) on 4 vCPUs, summing to 8.7 min.", "r²SCAN relaxation in a fixed cell (96 atoms, 6 k-points, cell with vacuum, 7 steps): 7 s on one H100 GPU.", "r²SCAN relaxation in a fixed cell (144 atoms, 6 k-points, cell with vacuum, 8 steps): 6.7 min on 16 vCPUs (Intel Xeon).", "r²SCAN single point with band energies (144 atoms, 6 k-points, bands at 17 k-points, cell with vacuum): 5.6 min on 16 vCPUs (AMD EPYC).", "r²SCAN single point with band energies (24 atoms, 3×3×3 k-mesh, bands at 1 k-point): 28 s on 4 vCPUs (AMD EPYC).", "HSE06 single point with band energies (24 atoms, 3×3×3 k-mesh, bands at 2 k-points): 59 s on 16 vCPUs (AMD EPYC).", "HSE06 single point (96 atoms, 2 k-points, cell with vacuum): 62 min on 16 vCPUs (AMD EPYC).", "Together these used 68 vCPU-hours and 7 s of an H100.", "These runs were for 12 cuts of its faces together."]}}